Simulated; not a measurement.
{"formula": "Tb3Cu3Sb4", "space_group": "I-43d", "property": "point defect", "of": {"defect": "Tb vacancy"}, "method": {"name": "HSE06 supercell at one k-point, with the atoms held where r²SCAN left them after a search in PBEsol, and corrected for its size", "program": "VASP 6.6.1, with our DFT code for the band gap and the permittivities, and pydefect 0.10.1 for the correction"}, "notes": ["Charges from +1 to −3 were calculated, in a supercell of 60 atoms whose images lie 9.6 Å apart. There, at one mean-value k-point, away from Γ, VASP relaxed 21 defect structures with PBEsol, and then, with r²SCAN, the best at each charge that the defect held. A relaxation stops, often at its first step in the second functional, once it is predicted to gain under 4 meV more in the first or 8 meV in the second, and that gain is counted. One that runs out of steps may have up to 50 meV left. The size correction (after Kumagai and Oba) uses a static permittivity of 27, from our DFT code's perturbation theory with r²SCAN. That functional gives this crystal a direct gap of only 0.46 eV, so the permittivity is a rough one, from a coarse k-mesh that avoids the points of high symmetry.", "At a charge of −1 or above, the vacancy's holes can bond the anions around it in many ways. So further starting structures brought those anions together, or moved one towards the empty site. The most promising new structures, if any, were also relaxed in r²SCAN, and count where it finds them clearly lower. A still lower one isn't ruled out.", "A shallow level's depth isn't the hybrid's own, since the model takes its mass and permittivity from the study in r²SCAN.", "The remaining notes are on the crystal's structure and ground state.", "Tb is calculated as trivalent, with its 4f electrons held in the core, so their moment and levels are left out. Its PAW file is pslibrary's, regenerated with an added f projector that was set by agreement with VASP.", "With spin–orbit coupling a gap in r²SCAN is usually too narrow, so it needn't be nearer the real one than the gap without.", "The ground state's values with spin–orbit coupling are our DFT code's without it, plus the changes that VASP finds in r²SCAN, since our DFT code can't add it with our PAW files that hold 4f electrons in the core."], "caution": "Some of these results are doubtful; see the notes after them.", "structure": {"cell": {"a": 9.564}, "sites": [["Tb", "12a", 0.375, 0, 0.25], ["Cu", "12b", 0.875, 0, 0.25], ["Sb", "16c", 0.0787, 0.0787, 0.0787]], "relaxed_in": "r²SCAN", "starting_structure": "a calculated one from the Materials Project"}, "values": {"host_band_gap_eV": 0.58, "stable_charges": [0, -1, -2, -3], "transition_levels": [{"charges": "0/-1", "above_valence_band_eV": 0.01, "below_conduction_band_eV": 0.56, "kind": "shallow acceptor"}, {"charges": "-1/-2", "above_valence_band_eV": 0.05, "below_conduction_band_eV": 0.52, "kind": "shallow acceptor"}, {"charges": "-2/-3", "above_valence_band_eV": 0.12, "below_conduction_band_eV": 0.46, "kind": "shallow acceptor"}]}, "ground_state": {"method": "r²SCAN", "program": "our DFT code", "energy_above_hull_meV_per_atom": 0, "magnetic_order_without_4f_moments": "none"}, "notes_on_the_results": {"notes": ["VASP then ran HSE06 on two of the defect's structures and on the perfect cell, with the atoms held. Those are the states that were stable in r²SCAN or might become so, and the hybrid hasn't tested any other charge. The valence-band top is the perfect cell's highest level, moved by r²SCAN's step from its k-point to the true top, and the gap of 0.6 eV is HSE06's by our DFT code. These values leave out spin–orbit coupling, which narrows the ground state's gap by 0.10 eV. The 4f electrons of Tb are held in the core, so any band edge, level or trapping that they would bring is left out.", "As the Fermi level rises through the gap, the defect's charge goes from 0 to −1, then −2, then −3. (0/−1) is shallow: no deeper state of its hole was found, and a hydrogen-like model with a calculated band mass of 0.72 free-electron masses binds it by roughly 0.013 eV. (−1/−2) is shallow: no deeper state of its hole was found, and a hydrogen-like model with a calculated band mass of 0.72 free-electron masses binds it by roughly 0.053 eV. (−2/−3) is shallow: no deeper state of its hole was found, and a hydrogen-like model with a calculated band mass of 0.72 free-electron masses binds it by roughly 0.12 eV. No positive state was found to be stable in the gap.", "Counting from the valence-band top, the study from r²SCAN's energies, in the same gap, has (0/−1) shallow, about 0.013 eV from the valence-band top by a hydrogen-like model; (−1/−2) shallow, about 0.053 eV from the valence-band top by a hydrogen-like model; (−2/−3) shallow, about 0.12 eV from the valence-band top by a hydrogen-like model.", "At a charge of −3, its 4 nearest Cu (at first 2.93 Å away) move about 0.05 Å inwards, and its 8 nearest Sb (at first 3.26 to 3.36 Å away) move by under 0.05 Å on average.", "In HSE06 some of the charge is in a band at a charge of −2, so that state is left out.", "These further numbers aren't settled. A state at a charge of −2 isn't counted, since some of the charge is in a band. If it is counted, then by HSE06's own states, at −2 and −3, (−2/−3) lies 0.27 eV below the conduction-band bottom. The energy of so spread a hole depends on the cell. At its one k-point, the perfect crystal's highest filled level lies 0.14 eV below the valence-band top, and the hole gains up to 0.10 eV by exchange with itself.", "The remaining notes are on the crystal's structure and ground state.", "The ground state's band edges weren't searched for again with spin–orbit coupling, so its gap with that may be too wide.", "Without spin–orbit coupling, a narrow gap in r²SCAN of a compound of Sb, Te, Hg or Tl can be too wide as well as too narrow."], "on_the_method": {"known_error": "This sort of defect wasn't checked systematically, but donors' levels deeper than 0.1 eV were 0.3 eV from measured ones on average, and anion vacancies' 0.5 eV."}}, "run_times": {"this_property": ["Our DFT code, r²SCAN single point (20 atoms, 3×3×3 k-mesh): 27 s on 4 vCPUs (Intel Xeon).", "Our DFT code, HSE06 single point with band energies (20 atoms, 32 k-points, bands at 1 k-point): 5.8 min on 16 vCPUs (Intel Xeon).", "Our DFT code, r²SCAN single point with band energies (20 atoms, 4×4×4 k-mesh, bands at 4 k-points): 62 s on 4 vCPUs (Intel Xeon).", "Our DFT code, r²SCAN DFPT permittivity and Born charges with their ground state (20 atoms, 3×3×3 k-mesh): 4.4 min on 16 vCPUs (AMD EPYC).", "Our DFT code, r²SCAN DFPT Γ-point phonons with their ground state (20 atoms, 3×3×3 k-mesh): 13 min on 16 vCPUs (AMD EPYC).", "pydefect, finite-size charge corrections, 24 runs: 2 to 4 s each on 4 vCPUs, summing to 57 s.", "Its runs, timed or not, include those on the perfect crystal, and the semilocal search for the defect's structures."]}}